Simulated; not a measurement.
{"formula": "FePdPtAg", "space_group": "P4mm", "property": "orbital make-up of the electronic states", "method": {"name": "r²SCAN, with Löwdin's projections of the states", "program": "our DFT code", "known_error": "In our tests on 61 crystals, our DFT code and VASP agreed within 0.05 eV on a centre and 1 point on a share nine times in ten, but another choice of orbitals often changes a share by 10 to 60% of itself, and typically moves a centre by 0.1 eV, or by 0.3 for an early metal's d and 0.7 for a metal's p."}, "notes": ["Our DFT code projects the states on free atoms' orbitals, made orthogonal by Löwdin's method, and our own script averages over energy, so counts and shares are approximate.", "A shell's centre is the mean energy of the middle 80% of its filled states, over all its element's atoms, and its marks are the means around their 10% and 90% points. Its count includes its share of the bonds, so a formally empty shell has one too.", "Energies are from the Fermi level, and states are counted down to −12 eV. A shell may have gaps between its marks, so its centre is a mean and needn't be a level. Weight in a distant band can pull a mark far out, and the centre too.", "Densities of states are of both spins, and are converged to about 5%, except beside narrow peaks and in dips. Those at the Fermi level are averaged over about 0.1 eV, so beside a steep edge they take in its tail.", "The rest of the states lies in shells that aren't named, such as most elements' outer s, or in no orbital, as between the atoms. Most metals' empty p shells aren't projected on, so their neighbours' counts and shares take in part of that weight.", "These states are calculated without spin–orbit coupling, which would split Pt 5d.", "The remaining notes are on the crystal's structure and ground state.", "r²SCAN puts the magnetic metals Cr, Fe and Co too low in energy beside many of their compounds, so one that has been made can seem unstable, most of all where that element is among its competing phases.", "r²SCAN can give a metal moments that are too large, or that the real one lacks, and can choose the wrong order."], "structure": {"cell": {"a": 2.878, "c": 7.298}, "sites": [["Fe", "1a", 0, 0, 0], ["Pd", "1b", 0.5, 0.5, 0.2241], ["Pt", "1b", 0.5, 0.5, 0.7802], ["Ag", "1a", 0, 0, 0.4987]], "relaxed_in": "r²SCAN", "starting_structure": "a calculated one from the Alexandria database"}, "values": {"filled_shells": {"Fe 3d": {"electrons_per_atom": 6.4, "centre_eV": -3.93, "lower_mark_eV": -5.8, "upper_mark_eV": -1.2}, "Pd 4d": {"electrons_per_atom": 9.4, "centre_eV": -2.95, "lower_mark_eV": -5.1, "upper_mark_eV": -1.3}, "Pt 5d": {"electrons_per_atom": 9.1, "centre_eV": -3.33, "lower_mark_eV": -5.8, "upper_mark_eV": -1.3}, "Ag 4d": {"electrons_per_atom": 9.8, "centre_eV": -4.34, "lower_mark_eV": -5.7, "upper_mark_eV": -2.4}}, "states_at_the_fermi_level_per_eV_per_atom": 0.46, "mean_states_per_eV_per_atom_in_ranges_from_the_fermi_level": {"−1.5 to 0 eV": 0.76, "−0.3 to 0 eV": 0.5, "0 to 0.3 eV": 0.39, "0 to 1.5 eV": 0.68}, "shares_at_the_fermi_level_percent": {"Fe 3d": 38, "Pt 5d": 18, "Pd 4d": 13, "Ag 4d": 3, "the rest": 27}, "states_at_the_fermi_level_per_eV_per_atom_of_its_element": {"Fe 3d": 0.7, "Pd 4d": 0.25, "Pt 5d": 0.33, "Ag 4d": 0.061}}, "ground_state": {"method": "r²SCAN", "program": "our DFT code", "energy_above_hull_meV_per_atom": 33, "magnetic_order": "ferromagnetic"}, "notes_on_the_results": {"notes": ["Within 1.5 eV of the Fermi level the density of states, per eV and atom and averaged over about 0.1 eV, is highest (1.63) at −1.40 eV. Within 1.5 eV of the Fermi level it is lowest (0.37) at +0.20 eV."]}, "run_times": {"this_property": ["Our DFT code, r²SCAN single point with density of states (4 atoms, 720 k-points, 4,761-point k-mesh for the density of states, spin-polarised): 94 s on 4 vCPUs (AMD EPYC)."]}}